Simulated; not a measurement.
{"formula": "Li2VHO2", "space_group": "P-3m1", "property": "relaxed structure and formation energy", "method": {"name": "r²SCAN", "program": "dft", "known_error": "On oxides and halides in our tests, it missed measured formation enthalpies by 0.07 eV per atom and volumes by 1% on average. Its competing phases and elements may have used any of our builds. Put on one zero, their energies agreed within 0.13 meV per atom in nine of ten, but about one magnetic run in fifty ended in another state."}, "notes": ["A learned potential took the relaxation's first steps, and DFT finished it. No distortion of lower symmetry was looked for, except any that an order of spins or orbitals brings, so the crystal may be unstable against one.", "The hull is built from a list of measured and predicted phases of these elements, in the same method. Most of those were relaxed by a learned potential and then loosely by DFT, which in a few left the potential's cell as it was.", "In our tests the cohesive energies of 22 transition metals missed by 0.4 eV per atom on average, and a compound carries its elements' errors in proportion.", "The formation energy is relative to bcc Li, bcc V, O₂ molecules and H₂ molecules.", "Our list of phases has no other structure of this formula, so none was compared.", "Its gap is called direct or indirect in the zone of the magnetic cell, which is twice as large as the crystal's primitive cell and folds its bands.", "r²SCAN can choose the wrong magnetic order, or give one to a crystal that really has none."], "caution": "Some of these results are doubtful; see the notes after them.", "values": {"formation_energy_eV_per_atom": -1.851, "energy_above_hull_meV_per_atom": 27, "cohesive_energy_eV_per_atom": 4.49, "band_gap_eV": 0.57, "gap_is_direct": false, "least_direct_gap_eV": 0.69, "density_g_per_cm3": 3.14, "volume_Å3_per_atom": 8.63, "magnetic_order": "antiferromagnetic", "kind_of_order_is_decided_in_this_method": true, "net_moment_μB_per_formula_unit": 0.0, "dimensions_of_bonding": 3, "is_polar": false, "nearest_neighbours_Å": {"V–O": 2.02, "Li–H": 2.03}, "neighbours": {"Li": "3 H at 2.03 Å and 3 O at 2.11 Å [LiH₃O₃ octahedron]", "V": "6 O at 2.02 Å [VO₆ octahedron]", "O": "3 V at 2.02 Å and 3 Li at 2.11 Å", "H": "6 Li at 2.03 Å"}, "shortest_distances_of_other_pairs_Å": {"Li–Li": 2.87, "V–V": 2.88, "Li–V": 2.94}, "lowest_mixture_of_other_formulas": [{"formula": "LiVO2", "space_group": "P6_3/mmc", "share_of_atoms": 0.667, "formation_energy_eV_per_atom": -2.583, "structure_is_by_analogy": true}, {"formula": "LiH", "space_group": "Fm-3m", "share_of_atoms": 0.333, "formation_energy_eV_per_atom": -0.468, "structure_is_from": "the Materials Project"}], "energy_above_that_mixture_meV_per_atom": 27}, "structure": {"cell": {"a": 2.883, "c": 7.195}, "sites": [["Li", "2d", "1/3", "2/3", 0.3377], ["V", "1a", 0, 0, 0], ["O", "2d", "1/3", "2/3", 0.842], ["H", "1b", 0, 0, 0.5]], "relaxed_in": "r²SCAN", "before_relaxation": {"source": "a calculated one, made by putting other elements into a structure from the Materials Project or the Crystallography Open Database and relaxing it with the learned potential PET-OMat", "space_group": "P-3m1", "cell": {"a": 2.972, "c": 7.253}, "sites": [["Li", "2d", "1/3", "2/3", 0.3387], ["V", "1a", 0, 0, 0], ["O", "2d", "1/3", "2/3", 0.844], ["H", "1b", 0, 0, 0.5]]}}, "notes_on_the_results": {"notes": ["Through its 3 O and 3 H, Li shares edges with 9 Li and 3 V, and corners with 3 Li (Li–H–Li 180°) and 3 V. Through its 6 O, V shares edges with 6 Li and 6 V, and corners with 6 Li.", "In its magnetic order, a distortion strains the crystal by up to 0.8% and shifts atoms by up to 0.02 Å, which is averaged out in the structure that is given. Before that averaging, V has 6 O (4 at 2.00 and 2 at 2.05 Å).", "Without a U, the gap in r²SCAN of a compound with moments on an open d shell can be several times too narrow."]}, "run_times": {"relaxation_and_ground_state": ["r²SCAN single point, 6 runs: from 4 s (6 atoms, 576 k-points, light settings) to 8 s (6 atoms, 576 k-points, spin-polarised, light settings) on 4 vCPUs (Intel Xeon), summing to 40 s.", "r²SCAN single point, 9 runs (spin-polarised): from 4 s (12 atoms, 288 k-points, light settings) to 15 s (24 atoms, 144 k-points, light settings) on 16 vCPUs (Intel Xeon), summing to 73 s.", "r²SCAN relaxation (6 atoms, 400 k-points, spin-polarised, 8 steps): 10 s on 4 vCPUs (Intel Xeon).", "r²SCAN relaxation, 2 runs (spin-polarised): 6 s (6 atoms, 2,023 k-points, 4 steps) and 11 s (12 atoms, 160 k-points, 8 steps) on 16 vCPUs.", "r²SCAN single point with band energies, 3 runs (12 atoms, 405 k-points, spin-polarised): from 6 s (bands at 17 k-points) to 10 s (bands at 56 k-points) on 16 vCPUs (Intel Xeon), summing to 26 s.", "Together these used 34 vCPU-minutes."]}}